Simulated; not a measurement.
{"formula": "Cu2Ag3Au8", "space_group": "P2/m", "property": "Mössbauer parameters", "of": {"nucleus": "197Au"}, "method": {"name": "r²SCAN", "program": "dft", "known_error": "Those of linear gold(I) were 11 to 38% too small, and those of square-planar gold(III) up to 1.9 mm/s off, most of all where the measured one is near zero."}, "notes": ["Spin–orbit coupling is left out, which can move the gradients at and beside Au. In our tests it moved some heavy elements' by next to nothing, and Bi's in Bi₂Se₃ by over half.", "Where the asymmetry is near 1, the signs and Vzz's axis say little."], "caution": "The crystal's structure or ground state is in some doubt; see the notes after the results.", "structure": {"cell": {"a": 6.442, "b": 4.13, "c": 8.484, "beta": 102.25}, "sites": [["Cu", "2m", 0.3102, 0, 0.4263], ["Ag", "1a", 0, 0, 0], ["Ag", "2n", 0.2743, 0.5, 0.926], ["Au", "2m", 0.1031, 0, 0.6747], ["Au", "2m", 0.4459, 0, 0.1549], ["Au", "2n", 0.1607, 0.5, 0.2422], ["Au", "2n", 0.3787, 0.5, 0.6175]], "relaxed_in": "r²SCAN", "starting_structure": "a calculated one from the Alexandria database"}, "values": {"sites": {"Au1": {"isomer_shift_mm_per_s": null, "quadrupole_splitting_mm_per_s": -0.96, "Vzz_1e21_V_per_m2": -9.04, "asymmetry": 0.12, "Vzz_axis": "at 33° to its shortest bond (to Cu)"}, "Au2": {"isomer_shift_mm_per_s": null, "quadrupole_splitting_mm_per_s": -0.49, "Vzz_1e21_V_per_m2": -4.08, "asymmetry": 0.89, "Vzz_axis": "towards a neighbouring Au"}, "Au3": {"isomer_shift_mm_per_s": null, "quadrupole_splitting_mm_per_s": 0.9, "Vzz_1e21_V_per_m2": 7.54, "asymmetry": 0.91, "Vzz_axis": "along c (towards a neighbouring Ag)"}, "Au4": {"isomer_shift_mm_per_s": null, "quadrupole_splitting_mm_per_s": 0.93, "Vzz_1e21_V_per_m2": 8.62, "asymmetry": 0.37, "Vzz_axis": "at 64° to its shortest bond (to Cu)"}}}, "ground_state": {"method": "r²SCAN", "program": "dft", "energy_above_hull_meV_per_atom": 37, "magnetic_order": "none"}, "notes_on_the_results": {"notes": ["The parameters are for atoms at rest. Velocities are for the γ ray of 77.3 keV. The splitting has the sign of eQVzz, for the ground level's tabulated quadrupole moment Q of +547 mb (Stone, IAEA, INDC(NDS)-0833, 2021). A site's number counts its element's sites in the structure's order.", "At Au1 the isomer shift comes out as +0.78 mm/s.", "At Au2 the isomer shift comes out as +0.52 mm/s.", "At Au3 the isomer shift comes out as +0.78 mm/s.", "At Au4 the isomer shift comes out as +0.75 mm/s.", "By Löwdin's projections in the DFT code, Au1's d orbitals hold 9.78 electrons, and dxy + dx²−y² − (dxz + dyz)/2 − dz² is +0.03, with z along the axis of Vzz; Au3's d orbitals hold 9.79 electrons, and dxy + dx²−y² − (dxz + dyz)/2 − dz² is −0.02, with z along the axis of Vzz; Au4's d orbitals hold 9.78 electrons, and dxy + dx²−y² − (dxz + dyz)/2 − dz² is −0.02, with z along the axis of Vzz. These counts move charge from anions to cations, so they compare only between sites with like neighbours, and to about 0.03 electron. A positive imbalance makes Vzz more positive, but uneven p orbitals, which aren't counted, often outweigh it.", "The isomer shift is against a source in Pt, from the density at the nucleus by a straight line that is fitted to the measured shifts of 12 sites. It misses those by nearly a fifth of their range, so the shift isn't given as a value.", "The remaining notes are on the crystal's structure and ground state.", "The crystal's relaxation moved far from the starting structure."]}, "run_times": {"this_property": ["r²SCAN single point with electric field gradients (13 atoms, 864 k-points): 84 s on 16 vCPUs (Intel Xeon).", "r²SCAN single point with electric field gradients on a coarser k-mesh as a check (13 atoms, 384 k-points): 79 s on 4 vCPUs (Intel Xeon).", "r²SCAN single point (13 atoms, 384 k-points): 44 s on 16 vCPUs (Intel Xeon).", "Together these used 39 vCPU-minutes."]}}